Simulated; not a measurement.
{"formula": "ThSb", "space_group": "Pm-3m", "property": "Mössbauer parameters", "of": {"nucleus": "121Sb"}, "method": {"name": "r²SCAN+rVV10", "program": "dft", "known_error": "In our tests its isomer shifts missed 16 measured ones by 0.5 mm/s on average, and its quadrupole couplings missed 83 measured ones of various elements, three of them Sb's, by 10% in the median."}, "notes": ["The parameters are for atoms at rest. Velocities are for the γ ray of 37.13 keV.", "The hyperfine field rests on the calculated magnetic order, leaves out its orbital and dipolar parts, and isn't given as a value. At Sb in Pd₂MnSb it was 15% too large (Phys. Rev. C 13, OSTI 7362589).", "The isomer shift is against InSb, from the density at the nucleus by a straight line that is fitted to the measured shifts of 16 sites. In our tests that line put InSb itself at +0.47 mm/s, and not at zero. How well it ranks similar crystals hasn't been tested.", "The values leave out spin–orbit coupling.", "The remaining notes are on the crystal's structure and ground state.", "A real form can lie above another if it is made at high pressure or temperature. DFT can also misrank two forms, as r²SCAN puts rutile above anatase, and hcp Co above bcc."], "caution": "The crystal's structure or ground state is in some doubt; see the notes after the results.", "values": {"sites": {"Sb": {"isomer_shift_mm_per_s": 1.25, "quadrupole_coupling_mm_per_s": 0, "contact_hyperfine_field_T": null}}}, "structure": {"cell": {"a": 3.858}, "sites": [["Th", "1a", 0, 0, 0], ["Sb", "1b", 0.5, 0.5, 0.5]], "relaxed_in": "r²SCAN+rVV10", "starting_structure": "a calculated one from the Materials Project"}, "ground_state": {"method": "r²SCAN+rVV10", "program": "dft", "energy_above_hull_meV_per_atom": 137, "magnetic_order": "ferromagnetic", "kind_of_order_is_decided_in_this_method": false}, "notes_on_the_results": {"notes": ["At Sb the calculation gives a contact hyperfine field of −0.8 T, counted as positive along the crystal's net spin moment.", "By Löwdin's projections, Sb's valence shell holds 1.50 s and 3.65 p electrons. These counts move charge from anions to cations, so they compare only between sites with like neighbours, and to about 0.03 electron. In a few test crystals an s electron was worth about −19 mm/s of shift, and a p electron +1.", "The remaining notes are on the crystal's structure and ground state.", "The crystal lies 137 meV per atom above another structure of this formula, a measured one (COD 9008745) in space group Fm-3m.", "The magnetic order is undecided, since the lowest states are too close to rank with confidence. DFT often gives a metal weak moments that the real one lacks, so this one's may not be real."]}, "run_times": {"this_property": ["r²SCAN+rVV10 single point with electric field gradients (2 atoms, 19,652 k-points, spin-polarised): 40 s on 16 vCPUs (AMD EPYC).", "r²SCAN+rVV10 single point with electric field gradients, 2 runs (2 atoms, 6,912 k-points, spin-polarised): 43 to 47 s each on 4 vCPUs (AMD EPYC).", "r²SCAN+rVV10 single point (2 atoms, 3,456 k-points, spin-polarised): 29 s on 4 vCPUs (AMD EPYC).", "Together these used 19 vCPU-minutes."]}}